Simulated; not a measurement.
{"material": "amorphous SiO₂/largely crystalline HfO₂ with an oxide layer of 75% Sc and 25% Al", "family": "dipole layers between amorphous silica and largely crystalline hafnia", "design": {"dopant": "Sc", "codopant": "Al", "share": 25}, "added_cations_1e14_per_cm2": {"Al": 1.81, "Sc": 5.44}, "method": "Learned potentials made this structure. NEP89 quenched the two films, and PET-MAD relaxed them, and then, with every mass set to 25 u, melted the middle of the stack at 5000 K, held it at 3200 K for 4.5 ps, cooled it to 1400 K in 9 ps and then to 100 K, and relaxed it. r²SCAN at 500 eV (PAW, Γ point, dipole correction) then relaxed it for up to 12 steps, towards 0.12 eV/Å. Atoms tagged 0 stayed where the potentials put them, and those tagged 2 moved as one body. The undoped stacks' and crystalline oxides' values were calculated beforehand in the DFT code, with the same PAW files. A threshold shift is the vacuum step of a blank, which is the same stack with a layer of HfO₂, less this stack's.", "check_against_measurements": "This method missed its check: for six elements, differences between mean shifts were 0.32 V off, where 0.25 was allowed and predicting no change gives 0.44. That supports a large change's direction, and not its size. The other quantities are unchecked. Measured with Al alone, in other stacks: +40 mV for each 10¹⁴/cm² (Suarez-Segovia et al., IEEE Electron Device Letters), and +0.12 V for 0.56 nm of its oxide (Zheng et al., IEEE Transactions on Electron Devices, 2022). Measured with Sc alone, in other stacks: −0.05 V for a whole film of its oxide, with fixed charge taken out (Adachi et al., ECS Transactions 11(4), 157, 2007).", "limits": "There is no silicon channel, gate metal or fixed charge, and the layer was put at the interface by hand. The potentials have no explicit long-range electrostatics. PET-MAD's energies favour large dipoles more than r²SCAN's do, so it probably exaggerates differences between layers. The slab's free faces can set its gap. The melt's height is fixed by an assumed volume for each oxide, which the added thickness mostly repeats.", "note": "This is one small glass. Its step scatters from glass to glass by 0.6 to 1.2 V, depending on the layer, so only the mean of many is a prediction. A state's shares are as the DFT code divides it among the atoms, and another division would give other shares.", "zero_of_the_shifts": "The blank only adds HfO₂ to HfO₂, which should shift nothing, yet its vacuum step lies 0.26 ± 0.05 V from that of the stack with no layer, for an unknown cause. So the zero of these shifts is unsure by about that much, and those from the blank were mostly more negative than the measured ones. This layer's mean shift is negative from the blank and positive from the stack with no layer, so the calculation doesn't show which way it moves a threshold.", "threshold_shift_of_all_cells_V": {"mean": -0.063, "standard_error": 0.067, "cells": 127, "mean_from_the_stack_with_no_layer": 0.198}, "r2SCAN": {"vacuum_step_hafnia_less_silica_eV": 0.392, "slab_gap_eV": 2.831, "highest_filled_state_shares": {"Si": 0.0, "O": 0.95, "Hf": 0.04, "Sc": 0.01, "Al": 0.0}, "lowest_empty_state_shares": {"Si": 0.46, "O": 0.53, "Hf": 0.0, "Sc": 0.0, "Al": 0.0}, "threshold_shift_V": -1.353, "largest_force_left_eV_per_angstrom": 0.105, "dopants": {"Al": {"effective_coordination_number": 3.95, "oxygen_bond_angstrom": 1.763, "share_of_its_oxygens_on_Si": 0.5, "share_of_its_oxygens_on_Hf": 0.5}, "Sc": {"effective_coordination_number": 4.95, "oxygen_bond_angstrom": 2.07, "share_of_its_oxygens_on_Si": 0.38, "share_of_its_oxygens_on_Hf": 0.71}}, "Si_O_Si_bridges": 40, "oxygens_on_one_Si": 15, "O_O_bonds": 0}, "structure_from_the_learned_potentials": {"cell_angstrom": [10.5, 10.5, 29.0], "elements": "Si O Si O O Si Si O Si O O O O Si O Si O O O O Si O Si O O Si Si Si O O O O Si O O Si O O O Si O O O Si O Si O O O O O O O Si Si O O O O O O O Si Si Si O Si O O Si O O Hf Hf Hf Hf Hf O O O Hf Hf O Hf Hf O O O O O O Hf O O O O O O Hf Hf O Hf O O O O O O Hf O O O Hf O Hf O Hf Hf O O O O O Hf O Hf O O O O O Hf Hf O Hf Hf O O O O O O O O O O Sc Al O Al O O O Sc Sc O O O O O Sc Sc Sc O", "tags": "11110010100100000000010111100001010100101010001010110011000111111111001122212222211122112112121211111212111212122212112122121212122112212111212211111111111111111111", "positions_angstrom": [[7.082, 4.771, 9.246], [3.296, 3.451, 10.952], [2.218, 3.808, 14.591], [8.931, 2.173, 16.541], [0.617, 8.298, 5.907], [5.634, 7.336, 8.587], [4.802, 4.083, 11.23], [6.863, 6.361, 9.037], [0.95, 0.082, 12.207], [8.092, 10.269, 7.983], [0.619, 5.64, 6.042], [4.674, 7.68, 9.891], [3.835, 1.949, 5.416], [0.667, 4.243, 6.872], [4.625, 6.351, 7.761], [8.202, 0.136, 6.388], [4.425, 3.103, 7.658], [7.179, 9.641, 5.576], [0.771, 4.534, 8.471], [8.822, 2.155, 8.617], [4.677, 1.736, 8.496], [5.81, 4.002, 9.926], [8.435, 2.931, 7.25], [3.642, 10.044, 13.948], [5.472, 3.239, 12.433], [3.672, 6.769, 10.875], [2.776, 1.956, 10.701], [1.352, 7.004, 6.502], [7.817, 1.752, 6.265], [5.42, 7.312, 5.415], [9.778, 3.491, 6.55], [8.146, 0.475, 10.493], [3.579, 0.453, 6.059], [9.857, 5.175, 12.486], [2.006, 3.444, 6.44], [4.893, 8.973, 14.05], [9.753, 10.49, 5.908], [1.272, 7.04, 8.136], [2.698, 7.383, 11.981], [5.799, 8.831, 5.981], [2.19, 1.16, 11.964], [2.869, 7.014, 5.954], [2.079, 4.52, 13.168], [7.788, 0.97, 9.031], [6.238, 1.427, 8.82], [0.658, 9.84, 6.404], [8.348, 4.76, 10.265], [2.009, 0.063, 5.85], [10.498, 6.348, 10.372], [0.725, 9.852, 8.013], [8.235, 9.703, 12.766], [3.279, 2.632, 14.791], [3.978, 0.544, 7.637], [3.627, 3.347, 6.262], [9.133, 5.834, 11.211], [1.59, 1.592, 9.476], [5.976, 8.555, 7.574], [4.214, 4.76, 5.663], [7.401, 4.099, 7.773], [0.176, 6.548, 14.498], [1.116, 9.524, 13.352], [4.062, 1.36, 9.954], [6.732, 2.909, 13.404], [1.151, 5.916, 9.283], [8.507, 0.595, 12.089], [4.65, 5.64, 11.552], [1.046, 0.11, 9.354], [8.173, 6.945, 11.918], [4.566, 9.791, 5.498], [4.319, 6.324, 6.158], [7.698, 1.88, 12.64], [2.606, 5.871, 9.949], [6.991, 4.394, 22.053], [9.578, 2.641, 23.152], [4.328, 9.643, 23.145], [3.748, 4.646, 17.251], [9.58, 9.64, 23.149], [8.431, 0.894, 23.577], [5.582, 6.142, 21.569], [2.86, 6.143, 21.764], [1.744, 4.394, 22.056], [2.65, 7.799, 18.057], [0.684, 0.6, 15.582], [0.162, 2.854, 19.501], [9.577, 6.14, 23.151], [5.622, 4.396, 23.528], [1.681, 7.755, 19.843], [6.702, 2.324, 17.719], [0.371, 7.896, 23.518], [3.351, 0.373, 16.44], [4.368, 0.739, 19.325], [1.744, 7.894, 22.048], [5.621, 4.549, 16.693], [8.43, 4.394, 23.58], [1.878, 7.99, 16.206], [0.371, 4.389, 23.526], [6.266, 2.286, 14.848], [1.556, 1.006, 19.958], [1.958, 9.715, 15.226], [2.697, 1.084, 18.228], [4.478, 8.58, 18.235], [6.993, 7.889, 22.05], [4.123, 6.092, 18.564], [2.857, 2.646, 21.768], [6.847, 0.879, 19.883], [6.475, 4.34, 19.812], [5.642, 8.537, 12.698], [0.333, 2.636, 21.57], [5.61, 2.48, 19.364], [8.112, 6.14, 21.758], [6.758, 7.922, 19.942], [5.578, 2.652, 21.568], [6.994, 0.894, 22.05], [2.857, 9.644, 21.756], [0.178, 9.78, 19.437], [5.62, 0.895, 23.517], [5.976, 6.179, 19.218], [5.685, 9.657, 19.365], [8.431, 7.886, 23.577], [1.479, 4.368, 20.022], [8.107, 2.645, 21.763], [3.181, 7.897, 23.575], [9.546, 1.11, 19.452], [4.328, 2.645, 23.154], [9.958, 6.766, 17.593], [1.742, 0.893, 22.05], [9.638, 7.944, 19.826], [3.181, 0.892, 23.576], [9.573, 4.44, 19.122], [0.33, 9.645, 21.564], [5.622, 7.894, 23.521], [0.265, 6.078, 19.43], [7.371, 3.587, 16.175], [3.18, 4.397, 23.585], [4.329, 6.144, 23.154], [0.424, 5.668, 16.232], [5.58, 9.639, 21.561], [1.746, 5.813, 17.874], [9.492, 9.694, 17.816], [4.621, 7.766, 15.109], [0.336, 6.139, 21.571], [1.1, 2.386, 17.709], [0.371, 0.889, 23.524], [8.104, 9.641, 21.768], [7.55, 7.491, 14.565], [6.926, 6.801, 17.591], [8.494, 8.023, 18.246], [0.155, 2.115, 16.174], [8.942, 4.942, 15.96], [7.36, 8.222, 12.922], [1.799, 9.725, 18.192], [0.702, 3.536, 15.249], [0.882, 9.795, 10.675], [6.252, 8.159, 16.145], [1.229, 6.199, 12.79], [6.932, 9.608, 17.761], [10.098, 0.962, 12.196], [7.443, 4.222, 14.016], [3.841, 2.963, 18.303], [5.902, 9.921, 14.996], [8.69, 5.861, 14.14], [8.194, 0.806, 17.989], [4.571, 1.082, 15.058], [2.589, 5.034, 15.652]]}, "structure_after_r2SCAN": {"cell_angstrom": [10.5, 10.5, 29.0], "elements": "Si O Si O O Si Si O Si O O O O Si O Si O O O O Si O Si O O Si Si Si O O O O Si O O Si O O O Si O O O Si O Si O O O O O O O Si Si O O O O O O O Si Si Si O Si O O Si O O Hf Hf Hf Hf Hf O O O Hf Hf O Hf Hf O O O O O O Hf O O O O O O Hf Hf O Hf O O O O O O Hf O O O Hf O Hf O Hf Hf O O O O O Hf O Hf O O O O O Hf Hf O Hf Hf O O O O O O O O O O Sc Al O Al O O O Sc Sc O O O O O Sc Sc Sc O", "tags": "11110010100100000000010111100001010100101010001010110011000111111111001122212222211122112112121211111212111212122212112122121212122112212111212211111111111111111111", "positions_angstrom": [[7.104, 4.774, 9.253], [3.378, 3.439, 10.968], [2.598, 3.964, 14.495], [9.391, 2.327, 16.502], [0.617, 8.298, 5.907], [5.634, 7.336, 8.587], [4.864, 4.113, 11.249], [6.863, 6.361, 9.037], [1.016, 0.081, 12.235], [8.092, 10.269, 7.983], [0.619, 5.64, 6.042], [4.681, 7.729, 9.856], [3.835, 1.949, 5.416], [0.667, 4.243, 6.872], [4.625, 6.351, 7.761], [8.202, 0.136, 6.388], [4.425, 3.103, 7.658], [7.179, 9.641, 5.576], [0.771, 4.534, 8.471], [8.822, 2.155, 8.617], [4.677, 1.736, 8.496], [5.841, 3.996, 9.921], [8.435, 2.931, 7.25], [3.785, 9.971, 13.915], [5.611, 3.361, 12.464], [3.713, 6.803, 10.843], [2.814, 1.959, 10.712], [1.352, 7.004, 6.502], [7.817, 1.752, 6.265], [5.42, 7.312, 5.415], [9.778, 3.491, 6.55], [8.192, 0.467, 10.471], [3.579, 0.453, 6.059], [9.967, 5.155, 12.434], [2.006, 3.444, 6.44], [5.038, 8.92, 14.116], [9.753, 10.49, 5.908], [1.272, 7.04, 8.136], [2.747, 7.49, 11.891], [5.799, 8.831, 5.981], [2.24, 1.172, 11.979], [2.869, 7.014, 5.954], [2.322, 4.679, 13.089], [7.788, 0.97, 9.031], [6.238, 1.427, 8.82], [0.658, 9.84, 6.404], [8.386, 4.764, 10.248], [2.009, 0.063, 5.85], [10.529, 6.358, 10.338], [0.725, 9.852, 8.013], [8.241, 9.726, 12.728], [3.541, 2.679, 14.54], [3.978, 0.544, 7.637], [3.627, 3.347, 6.262], [9.189, 5.821, 11.204], [1.617, 1.591, 9.488], [5.976, 8.555, 7.574], [4.214, 4.76, 5.663], [7.401, 4.099, 7.773], [0.389, 6.692, 14.328], [1.22, 9.551, 13.397], [4.081, 1.339, 9.953], [6.905, 3.0, 13.392], [1.18, 5.911, 9.274], [8.557, 0.61, 12.065], [4.701, 5.682, 11.495], [1.066, 0.106, 9.365], [8.272, 6.965, 11.887], [4.566, 9.791, 5.498], [4.319, 6.324, 6.158], [7.781, 1.937, 12.557], [2.632, 5.863, 9.947], [7.597, 4.481, 21.945], [10.184, 2.727, 23.044], [4.934, 9.73, 23.037], [4.177, 4.749, 17.206], [10.187, 9.727, 23.041], [9.038, 0.981, 23.469], [6.188, 6.228, 21.461], [3.466, 6.23, 21.656], [2.35, 4.48, 21.948], [3.159, 7.881, 17.913], [1.025, 0.798, 15.468], [0.7, 2.942, 19.428], [10.184, 6.226, 23.043], [6.228, 4.483, 23.42], [2.273, 7.856, 19.704], [7.168, 2.378, 17.63], [0.978, 7.982, 23.41], [3.7, 0.486, 16.311], [4.897, 0.82, 19.217], [2.351, 7.981, 21.94], [6.068, 4.654, 16.702], [9.036, 4.48, 23.472], [2.036, 7.945, 16.125], [0.977, 4.476, 23.418], [6.503, 2.35, 14.832], [2.116, 1.049, 19.843], [2.162, 9.788, 15.24], [3.22, 1.191, 18.138], [4.992, 8.694, 18.135], [7.6, 7.975, 21.942], [4.602, 6.21, 18.493], [3.464, 2.732, 21.66], [7.394, 0.968, 19.776], [6.996, 4.43, 19.689], [5.716, 8.35, 12.778], [0.939, 2.722, 21.462], [6.122, 2.571, 19.27], [8.718, 6.226, 21.65], [7.314, 8.011, 19.835], [6.185, 2.738, 21.46], [7.601, 0.98, 21.942], [3.463, 9.731, 21.648], [0.706, 9.857, 19.324], [6.227, 0.982, 23.409], [6.464, 6.263, 19.133], [6.213, 9.76, 19.288], [9.038, 7.973, 23.469], [2.06, 4.45, 19.895], [8.713, 2.732, 21.655], [3.787, 7.984, 23.467], [10.098, 1.191, 19.35], [4.934, 2.732, 23.046], [10.38, 6.777, 17.557], [2.348, 0.98, 21.942], [10.2, 8.037, 19.74], [3.787, 0.979, 23.468], [10.091, 4.522, 19.159], [0.936, 9.731, 21.456], [6.228, 7.981, 23.413], [0.8, 6.142, 19.348], [7.777, 3.673, 16.111], [3.787, 4.484, 23.477], [4.936, 6.231, 23.046], [0.915, 5.971, 16.103], [6.186, 9.726, 21.453], [2.245, 5.912, 17.752], [9.976, 9.76, 17.735], [4.801, 7.862, 15.337], [0.943, 6.226, 21.463], [1.62, 2.489, 17.622], [0.978, 0.975, 23.416], [8.71, 9.728, 21.66], [7.757, 7.551, 14.572], [7.381, 6.926, 17.516], [8.971, 8.103, 18.194], [0.608, 2.322, 16.128], [9.279, 5.063, 15.891], [7.457, 8.203, 12.938], [2.264, 9.797, 17.971], [1.12, 3.788, 15.266], [0.946, 9.79, 10.691], [6.565, 8.32, 16.21], [1.313, 6.24, 12.634], [7.412, 9.722, 17.655], [10.153, 0.945, 12.187], [7.699, 4.276, 13.97], [4.337, 3.043, 18.217], [6.105, 9.953, 14.877], [8.934, 5.949, 14.156], [8.702, 0.905, 17.908], [4.811, 1.13, 14.856], [3.147, 5.137, 15.517]]}, "run_times": ["melt and quench of 2 cells with the learned potential PET-MAD, 64 runs (164 atoms): 2,057 to 5,938 s each on 4 vCPUs (AMD EPYC, Intel Xeon).", "r²SCAN relaxation, 128 runs (164 atoms): 103 to 852 s each on 16 vCPUs (AMD EPYC, Intel Xeon).", "HSE06 single point, 4 runs (164 atoms): 403 to 654 s each on 16 vCPUs (AMD EPYC)."]}